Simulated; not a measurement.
{"formula": "AlZr3N2", "space_group": "P6_3/mmc", "property": "electric field gradients and quadrupole couplings", "method": {"name": "r²SCAN", "program": "dft", "known_error": "In our tests on 74 crystals, 83 quadrupole couplings of various elements lay typically 10% from the measured ones, and within 25% four times in five, though small ones can be far off."}, "notes": ["The gradients are for atoms at rest. Vzz is the tensor's principal value of largest size. A coupling is the size of eQVzz/h, for the isotope's tabulated quadrupole moment Q (Stone, IAEA, INDC(NDS)-0833, 2021). A site's number counts its element's sites in the structure's order."], "caution": "Some of these results are doubtful; see the notes after them.", "values": {"sites": {"Al": {"Vzz_1e21_V_per_m2": -4.79, "asymmetry": 0.0, "Vzz_axis": "along c", "isotope": "27Al", "quadrupole_coupling_size_MHz": 17.0, "highest_NQR_line_MHz": 5.1}, "Zr1": {"Vzz_1e21_V_per_m2": -0.51, "asymmetry": 0.0, "isotope": "91Zr", "quadrupole_coupling_size_MHz": 2.19, "highest_NQR_line_MHz": 0.657}, "Zr2": {"Vzz_1e21_V_per_m2": 3.07, "asymmetry": 0.0, "isotope": "91Zr", "quadrupole_coupling_size_MHz": 13.1, "highest_NQR_line_MHz": 3.92}, "N": {"Vzz_1e21_V_per_m2": -0.31, "asymmetry": 0.0, "isotope": "14N", "quadrupole_coupling_size_MHz": 0.154, "highest_NQR_line_MHz": 0.116}}}, "structure": {"cell": {"a": 3.227, "c": 19.819}, "sites": [["Al", "2b", 0, 0, 0.25], ["Zr", "2a", 0, 0, 0], ["Zr", "4f", "1/3", "2/3", 0.1336], ["N", "4f", "1/3", "2/3", 0.566]], "relaxed_in": "r²SCAN", "starting_structure": "a calculated one from the Open Quantum Materials Database"}, "ground_state": {"method": "r²SCAN", "program": "dft", "energy_above_hull_meV_per_atom": 46, "magnetic_order": "none"}, "notes_on_the_results": {"notes": ["By Löwdin's projections, Al's p orbital along the axis of Vzz holds 1.02 electrons, and the two across it 0.65 each on average. These counts move charge from anions to cations, so they compare only between sites with like neighbours, and to about 0.03 electron. In our tests such counts followed large changes of a gradient, but not always those of about 10%.", "At Zr1, Zr2 and N, a coarser mesh of k-points may change the gradient by up to a quarter, or by 0.04 × 10²¹ V/m² where it is small."]}, "run_times": {"this_property": ["r²SCAN single point with electric field gradients (12 atoms, 1,600 k-points): 7 s on 16 vCPUs (AMD EPYC).", "r²SCAN single point with electric field gradients (12 atoms, 675 k-points): 11 s on 4 vCPUs (AMD EPYC).", "r²SCAN single point (12 atoms, 675 k-points): 15 s on 4 vCPUs (AMD EPYC).", "Together these used 3.6 vCPU-minutes."]}}